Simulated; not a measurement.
{"formula": "SiC", "crystal": "4H-SiC", "space_group": "P6_3mc", "property": "how much a point defect lowers the lattice thermal conductivity", "of": {"defect": "I on C's site", "site": "2b (0.3333, 0.6667, 0.4381)", "charge": 3, "unpaired_electrons": 0, "guest's_distance_from_that_site_in_r²SCAN_Å": 0.03, "masses_amu": {"I": 126.9, "C": 12.0}, "1e20_per_cm3_as_percent_of_the_atoms": 0.1}, "series": ["Defects on C's site in 4H-SiC, at a charge of +3, as scatterers of heat", "I on C's site in 4H-SiC, at each charge, as a scatterer of heat", "I on C's site in different crystals, at a charge of +3, as a scatterer of heat"], "method": {"programs": "VASP 6.6.1 for the forces, phono3py 4.13 for three-phonon scattering and the Boltzmann equation, FourPhonon 1.3 for four-phonon scattering, and our own scripts for the sum over the three lowest branches, isotope scattering (by Tamura's formula), relaxations, force constants and T-matrix", "steps": ["The defect's spin and starting structure were taken from a separate search of ours in VASP, among several structures.", "It was relaxed in r²SCAN in supercells of 72 and 256 sites, and from r²SCAN's structure in HSE06 and in PBEsol in 72, each at that method's own lattice constants, in a uniform background charge. Since one k-point can distort a defect in the small supercell, r²SCAN relaxed it there with 3 symmetric ones, and the force that one alone then leaves was taken out of the other two methods' relaxations. Its distances and stretching constants are given for the large supercell in r²SCAN, and for the small one in the other two.", "In each of those, force constants were calculated for the guest and its first neighbours, and for any far-moved or spin-bearing atoms and their neighbours, by moves of ±0.02 Å, with symmetry used for equivalent atoms. HSE06 and PBEsol take the change from the small supercell to the large one from r²SCAN. Further out, to about 8 Å, the change in the force constants comes from the defect's strain and the pure crystal's third-order constants.", "Each phonon's rate of scattering is the T-matrix's, which holds to all orders for one defect in an endless crystal (after Mingo and others, 2010). It's averaged over the defect's orientations, multiplied by the concentration, and added to the phonon's other rates. A rate that is given for a frequency is a weighted mean over the phonons within about 12% of it, each scaled to it as the fourth power (or within about 20% and as the square, for the pure crystal's). So near a sharp resonance it can be far from the rate at that very frequency. Mass and bonds interfere, so their separate parts don't add up to the whole. A resonance here is a frequency at which one scattering channel's phase shift rises through an odd multiple of π/2, where that channel scatters as strongly as it can. It may be sharp or very broad, and is counted only if the shift goes on by at least 0.1π before it falls back. The shifts are found with the crystal's spectrum smoothed over about 0.2% of its highest frequency, so a resonance that needs a sharper feature of that spectrum, such as a flat band's edge, isn't counted. In 200 tests on coarser grids of frequencies and wavevectors, 96% gave the same result within 3%. In the others the lowest resonance moved by up to 60%, or was found on only one grid.", "The pure crystal was relaxed in each method, at 0 K and with no thermal expansion. HSE06's was relaxed in r²SCAN with the hybrid's change in the forces and stress added, as found in a supercell of 72 atoms.", "Its harmonic force constants come from moving each atom by ±0.02 Å, in r²SCAN in a supercell of 256 atoms. HSE06's and PBEsol's are those, plus the method's own difference from r²SCAN in 72 atoms. Each supercell has one k-point, away from Γ, and a cutoff of 420 eV. The dipoles' long-range part has VASP's Born charges in PBEsol, and the electronic permittivity in r²SCAN from our DFT code. It's multiplied by 1.02 in HSE06 and 0.92 in PBEsol, as fitted to their distant force constants.", "Its third- and fourth-order constants were fitted to the forces in small, randomly shaken supercells, in r²SCAN and in PBEsol. HSE06 has no fit of its own. It takes r²SCAN's, with the third order multiplied by 1.03, the ratio of the two methods' cubic forces in one shaken supercell.", "The conductivity is the lattice's alone, with three-phonon, four-phonon and natural isotope scattering, and is a mean over directions unless one is named. Relaxation times were summed over a mesh of 3,703 wavevectors, except in the three lowest branches, which our own script summed over 6,000 distinct ones that crowd towards Γ. There the three- and four-phonon rates are interpolated, with the three-phonon ones near Γ calculated on meshes two and four times as fine. For longer waves than were calculated, both are taken to fall as the square of the frequency. What the full solution of the Boltzmann equation adds to the relaxation times' result was taken from a mesh of 1,125 wavevectors, and the tunnelling between branches was added."], "known_error": "This method missed our pass mark against measurements at 300 K. For 11 impurities that give few free carriers, r²SCAN's added thermal resistivity is typically off by a factor of 1.6, either way, where the mark was 1.5. The worst three are off by 2.5 to 3, and the conductivity itself typically by 22%. Of 21 pairs of their samples that differ clearly, 15 are in the right order. A twelfth impurity gave no result. It's much worse for dopants that give free carriers. For five in Si, 3C-SiC and GaN, the measured added resistivity is typically four times r²SCAN's, and can be far more, probably because the carriers' own scattering is left out. So these values aren't those of a crystal with that many free carriers. The change in the force constants is cut off beyond the nearest atoms, in every method alike. Against r²SCAN's own forces for a frozen sound wave, on ten dopants, that put the bonds' part of the scattering off by about 10% in the middle of the acoustic band, and by a typical factor of 1.5 (2.7 at worst) at the lowest frequencies tested, either way. Against published calculations of 12 defects, r²SCAN's added resistivity is within 40% for nine. For three shallow dopants it's about two to four times smaller than theirs, which we haven't explained."}, "results": {"r²SCAN": {"mean_conductivity_at_300_K_without_free_carriers_W_per_m_K": {"pure": 412, "1e17 per cm³": 406, "1e18 per cm³": 374, "1e19 per cm³": 281, "1e20 per cm³": 128, "1e21 per cm³": 36.7}, "defects_per_cm3_that_lower_it_by": {"a tenth": 1.1e+18, "half": 3.1e+19}, "with_1e20_defects_per_cm3": {"fall_at_300_K_percent": 69, "added_thermal_resistivity_at_300_K_m_K_per_kW": 5.4, "conductivity_at_300_K_with_part_of_the_scattering_W_per_m_K": {"the change of mass alone": 142, "the change of the bonds alone": 250}, "other_conductivities_W_per_m_K": {"across c, at 300 K": {"pure": 438, "with_defects": 131}, "along c, at 300 K": {"pure": 360, "with_defects": 121}, "at 200 K": {"pure": 898, "with_defects": 184}, "at 400 K": {"pure": 260, "with_defects": 102}, "at 600 K": {"pure": 150, "with_defects": 74.5}, "with boundaries that limit free paths to 20 nm, at 300 K": {"pure": 32.1, "with_defects": 23.3}, "with boundaries that limit free paths to 100 nm, at 300 K": {"pure": 93.8, "with_defects": 46.4}, "with boundaries that limit free paths to 1000 nm, at 300 K": {"pure": 233, "with_defects": 71.6}}, "below_which_half_of_the_heat_is_carried_by_relaxation_times_at_300_K": {"frequency_THz": {"pure": 5.1}, "free_path_nm": {"pure": 700}}, "mean_scattering_rates_of_phonons_at_300_K_per_ns": {"2 THz": {"by_the_defects": 2.2, "by_their_mass_alone": 1.6, "by_their_bonds_alone": 0.12, "in_the_pure_crystal": 1.9}, "3 THz": {"by_the_defects": 30, "by_their_mass_alone": 13, "by_their_bonds_alone": 0.65, "in_the_pure_crystal": 6.6}, "4 THz": {"by_the_defects": 740, "by_their_mass_alone": 110, "by_their_bonds_alone": 2.3, "in_the_pure_crystal": 6.6}, "6 THz": {"by_the_defects": 79, "by_their_mass_alone": 270, "by_their_bonds_alone": 23, "in_the_pure_crystal": 22}, "8 THz": {"by_the_defects": 120, "by_their_mass_alone": 76, "by_their_bonds_alone": 190, "in_the_pure_crystal": 30}, "12 THz": {"by_the_defects": 140, "by_their_mass_alone": 76, "by_their_bonds_alone": 100, "in_the_pure_crystal": 100}}}, "lowest_resonance": {"frequency_THz": 4.1}, "the_guest's_neighbours": [{"to": "3 Si", "distance_Å": 2.4, "stretching_constant_eV_per_Å2": 10.1}, {"to": "1 Si", "distance_Å": 2.42, "stretching_constant_eV_per_Å2": 9.3}], "C's_neighbours_in_the_pure_crystal": [{"to": "3 Si", "distance_Å": 1.88, "stretching_constant_eV_per_Å2": 10.3}, {"to": "1 Si", "distance_Å": 1.89, "stretching_constant_eV_per_Å2": 9.6}], "principal_stiffnesses_against_moving_that_atom_alone_eV_per_Å2": {"I": [20.4, 20.7, 20.7], "C in the pure crystal": [25.0, 25.5, 25.5]}}, "HSE06": {"mean_conductivity_at_300_K_without_free_carriers_W_per_m_K": {"pure": 454, "1e17 per cm³": 446, "1e18 per cm³": 407, "1e19 per cm³": 300, "1e20 per cm³": 132, "1e21 per cm³": 37.6}, "defects_per_cm3_that_lower_it_by": {"a tenth": 9.7e+17, "half": 2.7e+19}, "with_1e20_defects_per_cm3": {"fall_at_300_K_percent": 71, "added_thermal_resistivity_at_300_K_m_K_per_kW": 5.4, "conductivity_at_300_K_with_part_of_the_scattering_W_per_m_K": {"the change of mass alone": 148, "the change of the bonds alone": 263}, "other_conductivities_W_per_m_K": {"across c, at 300 K": {"pure": 482, "with_defects": 135}, "along c, at 300 K": {"pure": 396, "with_defects": 124}, "at 200 K": {"pure": 973, "with_defects": 187}, "at 400 K": {"pure": 287, "with_defects": 106}, "at 600 K": {"pure": 165, "with_defects": 78.2}, "with boundaries that limit free paths to 20 nm, at 300 K": {"pure": 33.0, "with_defects": 23.8}, "with boundaries that limit free paths to 100 nm, at 300 K": {"pure": 98.2, "with_defects": 47.4}, "with boundaries that limit free paths to 1000 nm, at 300 K": {"pure": 251, "with_defects": 73.1}}, "below_which_half_of_the_heat_is_carried_by_relaxation_times_at_300_K": {"frequency_THz": {"pure": 5.1}, "free_path_nm": {"pure": 820}}, "mean_scattering_rates_of_phonons_at_300_K_per_ns": {"2 THz": {"by_the_defects": 2.2, "by_their_mass_alone": 1.6, "by_their_bonds_alone": 0.14, "in_the_pure_crystal": 1.8}, "3 THz": {"by_the_defects": 33, "by_their_mass_alone": 13, "by_their_bonds_alone": 0.72, "in_the_pure_crystal": 6.0}, "4 THz": {"by_the_defects": 770, "by_their_mass_alone": 110, "by_their_bonds_alone": 2.5, "in_the_pure_crystal": 5.9}, "6 THz": {"by_the_defects": 77, "by_their_mass_alone": 270, "by_their_bonds_alone": 30, "in_the_pure_crystal": 20}, "8 THz": {"by_the_defects": 130, "by_their_mass_alone": 76, "by_their_bonds_alone": 190, "in_the_pure_crystal": 30}, "12 THz": {"by_the_defects": 140, "by_their_mass_alone": 76, "by_their_bonds_alone": 110, "in_the_pure_crystal": 91}}}, "lowest_resonance": {"frequency_THz": 4.0}, "the_guest's_neighbours": [{"to": "3 Si"}, {"to": "1 Si", "distance_Å": 2.4, "stretching_constant_eV_per_Å2": 10.2}], "C's_neighbours_in_the_pure_crystal": [{"to": "3 Si", "distance_Å": 1.88, "stretching_constant_eV_per_Å2": 10.8}, {"to": "1 Si", "distance_Å": 1.89, "stretching_constant_eV_per_Å2": 10.1}], "principal_stiffnesses_against_moving_that_atom_alone_eV_per_Å2": {"I": [20.5, 20.8, 20.8], "C in the pure crystal": [25.8, 26.3, 26.3]}}, "PBEsol": {"mean_conductivity_at_300_K_without_free_carriers_W_per_m_K": {"pure": 415, "1e17 per cm³": 408, "1e18 per cm³": 372, "1e19 per cm³": 274, "1e20 per cm³": 122, "1e21 per cm³": 35.3}, "defects_per_cm3_that_lower_it_by": {"a tenth": 9.6e+17, "half": 2.8e+19}, "with_1e20_defects_per_cm3": {"fall_at_300_K_percent": 71, "added_thermal_resistivity_at_300_K_m_K_per_kW": 5.8, "conductivity_at_300_K_with_part_of_the_scattering_W_per_m_K": {"the change of mass alone": 137, "the change of the bonds alone": 240}, "other_conductivities_W_per_m_K": {"across c, at 300 K": {"pure": 440, "with_defects": 126}, "along c, at 300 K": {"pure": 363, "with_defects": 115}, "at 200 K": {"pure": 888, "with_defects": 173}, "at 400 K": {"pure": 262, "with_defects": 97.7}, "at 600 K": {"pure": 151, "with_defects": 71.9}, "with boundaries that limit free paths to 20 nm, at 300 K": {"pure": 31.6, "with_defects": 22.9}, "with boundaries that limit free paths to 100 nm, at 300 K": {"pure": 92.0, "with_defects": 45.4}, "with boundaries that limit free paths to 1000 nm, at 300 K": {"pure": 230, "with_defects": 69.6}}, "below_which_half_of_the_heat_is_carried_by_relaxation_times_at_300_K": {"frequency_THz": {"pure": 4.9}, "free_path_nm": {"pure": 850}}, "mean_scattering_rates_of_phonons_at_300_K_per_ns": {"2 THz": {"by_the_defects": 2.9, "by_their_mass_alone": 1.9, "by_their_bonds_alone": 0.16, "in_the_pure_crystal": 2.2}, "3 THz": {"by_the_defects": 62, "by_their_mass_alone": 17, "by_their_bonds_alone": 0.87, "in_the_pure_crystal": 6.0}, "4 THz": {"by_the_defects": 610, "by_their_mass_alone": 160, "by_their_bonds_alone": 3.1, "in_the_pure_crystal": 5.8}, "6 THz": {"by_the_defects": 65, "by_their_mass_alone": 190, "by_their_bonds_alone": 70, "in_the_pure_crystal": 23}, "8 THz": {"by_the_defects": 140, "by_their_mass_alone": 69, "by_their_bonds_alone": 160, "in_the_pure_crystal": 35}, "12 THz": {"by_the_defects": 140, "by_their_mass_alone": 84, "by_their_bonds_alone": 96, "in_the_pure_crystal": 100}}}, "lowest_resonance": {"frequency_THz": 3.7}, "the_guest's_neighbours": [{"to": "3 Si"}, {"to": "1 Si", "distance_Å": 2.41, "stretching_constant_eV_per_Å2": 9.7}], "C's_neighbours_in_the_pure_crystal": [{"to": "3 Si", "distance_Å": 1.88, "stretching_constant_eV_per_Å2": 10.4}, {"to": "1 Si", "distance_Å": 1.9, "stretching_constant_eV_per_Å2": 9.7}], "principal_stiffnesses_against_moving_that_atom_alone_eV_per_Å2": {"I": [18.7, 18.9, 18.9], "C in the pure crystal": [23.9, 24.5, 24.5]}}}, "structure": {"host": {"cell_in_Å": {"r²SCAN": {"a": 3.076, "c": 10.071}, "HSE06": {"a": 3.069, "c": 10.048}, "PBEsol": {"a": 3.079, "c": 10.08}}, "sites_in_r²SCAN": [["Si", "2a", 0.0, 0.0, 0.0], ["Si", "2b", 0.3333, 0.6667, 0.25], ["C", "2a", 0.0, 0.0, 0.1874], ["C", "2b", 0.3333, 0.6667, 0.4381]], "starting_structure": "a calculated one from the Alexandria database"}, "the_guest's_place_in_r²SCAN_as_fractions_of_the_cell": [0.332, 0.666, 0.435], "nearby_atoms_in_r²SCAN_in_Å_from_the_guest_with_x_along_a_and_y_in_the_plane_of_a_and_b": [["I", 0.0, 0.0, 0.0], ["Si", 0.01, -2.25, 0.83], ["Si", -1.94, 1.13, 0.83], ["Si", 1.95, 1.13, 0.83], ["Si", 0.0, 0.0, -2.42], ["C", -3.13, 0.01, 0.02], ["C", -1.56, -2.71, 0.02], ["C", -1.56, 2.72, 0.02], ["C", 1.57, -2.71, 0.02], ["C", 3.14, 0.01, 0.02], ["C", 1.57, 2.72, 0.02], ["C", 0.0, -1.82, -2.58], ["C", -1.57, 0.91, -2.58], ["C", 1.58, 0.91, -2.57], ["C", 0.0, -1.81, 2.6], ["C", -1.57, 0.91, 2.6], ["C", 1.57, 0.91, 2.6]]}, "notes": {"on all the methods": ["These values are for this defect alone, spread at random, with no clusters or precipitates. The higher concentrations may be far more than the crystal can dissolve.", "A charged defect comes with free carriers or with other defects that balance its charge, and their own scattering is left out, as is any heat that carriers conduct. For a shallow dopant, the free carriers can scatter more than the dopant does.", "The charge's pull on the ions is included only within the supercell. In 16 tests in r²SCAN, carrying it on to 11 Å by Coulomb's law typically raised the added resistivity by about 10% (from −4 to +21%), so it's probably a little low here, unless other charges screen that pull. The rates at the lowest frequencies typically rose by half, and at most nearly threefold, while some others fell. In 56 more tests it moved the lowest resonance by over 10% in about a tenth, and at most by a factor of two.", "Spin–orbit coupling is left out.", "In r²SCAN, the added resistivity at 1e20 per cm³ changes by 4.4% without the finest mesh of wavevectors, by relaxation times.", "In the small supercell, one k-point leaves a force of up to 0.11 eV/Å in r²SCAN on the structure that was relaxed with several. So the defect feels its periodic images strongly there, and the other methods' differences from r²SCAN are less sure.", "The pure crystal's own force constants and scattering rates were calculated once beforehand, in 392 core-hours, which the runs below leave out.", "VASP prints its BRMIX warning once in a charged cell's first, rough run, since that starts from neutral atoms' density. That one is harmless."]}, "run_times": ["r²SCAN relaxation in VASP, 2 runs (72 to 256 atoms): 475 to 1,277 s each on 32 vCPUs (AMD EPYC, Intel Xeon).", "r²SCAN relaxation in VASP (72 atoms): 35 s on 16 vCPUs (Intel Xeon).", "r²SCAN force constants in VASP (72 atoms): 1,010 s on 16 vCPUs (AMD EPYC).", "the change in the force constants, and the supercell's stability, 4 runs: 1 to 3 s each on 4 vCPUs (AMD EPYC, Intel Xeon).", "r²SCAN force constants in VASP, 6 runs (256 atoms): 1,592 to 3,325 s each on 32 vCPUs (AMD EPYC).", "the T-matrix, and the Boltzmann equation in phono3py, 3 runs: 292 to 347 s each on 16 vCPUs (AMD EPYC, Intel Xeon).", "the scattering's phase shifts, for any resonances, 3 runs: 62 to 80 s each on 16 vCPUs (AMD EPYC).", "HSE06 relaxation in VASP (72 atoms): 244 s on 16 vCPUs (AMD EPYC).", "HSE06 force constants in VASP, 2 runs (72 atoms): 444 to 2,013 s each on 16 vCPUs (Intel Xeon).", "PBEsol relaxation in VASP (72 atoms): 55 s on 16 vCPUs (Intel Xeon).", "PBEsol force constants in VASP (72 atoms): 2,543 s on 16 vCPUs (AMD EPYC)."]}